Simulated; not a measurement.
{"formula": "Ca4SbPO", "space_group": "I4mm", "property": "infrared spectrum", "method": {"name": "r²SCAN, from the harmonic vibrations at Γ and the Born charges", "program": "dft", "known_error": "In our tests of r²SCAN on 200 measured infrared and Raman lines of 41 crystals, half of the frequencies were within 1.6% and nine in ten within 7%, soft ones worst, but no intensity was compared with a measurement."}, "notes": ["By symmetry, the optical modes are B1, seen in Raman spectra alone; and 5A1 + 6E, seen in both Raman and infrared spectra.", "Only a few kinds of bond are examined in naming a mode's motion, so it may also stretch others.", "The lines are at their harmonic, transverse frequencies. Stability away from Γ wasn't calculated. Intensities are areas, averaged over directions and for a mole of the formula as it's written. A relative one has the largest as 100, and is null where symmetry forbids the line. Brackets give the direction of the field that is absorbed. Only the main shares of the kinetic energy are given.", "The values leave out spin–orbit coupling.", "The remaining notes are on the crystal's structure and ground state.", "The gap in r²SCAN is typically 20 to 30% too narrow, by our tests.", "With spin–orbit coupling a gap in r²SCAN is usually too narrow, so it needn't be nearer the real one than the gap without."], "caution": "Some of these results are doubtful; see the notes after them.", "values": {"infrared_active_lines": 11, "strongest_line_cm-1": 394, "its_intensity_km_per_mol": 1253, "total_intensity_km_per_mol": 4479, "highest_polar_longitudinal_frequency_cm-1": 436, "lines": [{"frequency_cm-1": 97, "symmetry": "E (⊥ c)", "relative_intensity": 23, "raman_active": true, "kinetic_energy": "Ca 58%, Sb 41%"}, {"frequency_cm-1": 111, "symmetry": "E (⊥ c)", "relative_intensity": 24, "raman_active": true, "kinetic_energy": "Ca 59%, P 29%"}, {"frequency_cm-1": 142, "symmetry": "B1", "relative_intensity": null, "raman_active": true, "kinetic_energy": "Ca 100%"}, {"frequency_cm-1": 143, "symmetry": "A1 (∥ c)", "relative_intensity": 16, "raman_active": true, "kinetic_energy": "Ca 65%, Sb 27%"}, {"frequency_cm-1": 147, "symmetry": "E (⊥ c)", "relative_intensity": 4, "raman_active": true, "kinetic_energy": "Ca 84%"}, {"frequency_cm-1": 159, "symmetry": "A1 (∥ c)", "relative_intensity": 3, "raman_active": true, "kinetic_energy": "Ca 51%, Sb 35%"}, {"frequency_cm-1": 173, "symmetry": "E (⊥ c)", "relative_intensity": 81, "raman_active": true, "kinetic_energy": "P 54%, Ca 44%"}, {"frequency_cm-1": 244, "symmetry": "A1 (∥ c)", "relative_intensity": 33, "raman_active": true, "kinetic_energy": "P 69%, Ca 30%"}, {"frequency_cm-1": 255, "symmetry": "E (⊥ c)", "relative_intensity": 16, "raman_active": true, "kinetic_energy": "Ca 84%"}, {"frequency_cm-1": 272, "symmetry": "A1 (∥ c)", "relative_intensity": 21, "raman_active": true, "kinetic_energy": "Ca 80%, P 17%"}, {"frequency_cm-1": 339, "symmetry": "A1 (∥ c)", "relative_intensity": 37, "raman_active": true, "kinetic_energy": "O 74%, Ca 25%", "motion": "stretches Ca–O"}, {"frequency_cm-1": 394, "symmetry": "E (⊥ c)", "relative_intensity": 100, "raman_active": true, "kinetic_energy": "O 77%, Ca 22%", "motion": "stretches Ca–O"}]}, "structure": {"cell": {"a": 4.565, "c": 16.026}, "sites": [["Ca", "2a", 0, 0, 0], ["Ca", "2a", 0, 0, 0.3506], ["Ca", "4b", 0, 0.5, 0.1572], ["Sb", "2a", 0, 0, 0.8033], ["P", "2a", 0, 0, 0.5309], ["O", "2a", 0, 0, 0.1444]], "relaxed_in": "r²SCAN", "starting_structure": "a calculated one from the Open Quantum Materials Database"}, "ground_state": {"method": "r²SCAN", "program": "dft", "energy_above_hull_meV_per_atom": 5, "magnetic_order": "none"}, "notes_on_the_results": {"notes": ["The second strongest line, at 173 cm⁻¹, is 81% as strong as the strongest, so a small error could make them change places.", "The Born charges, as means over directions and each element's atoms, are 2.30 for Ca, −2.90 for Sb, −3.20 for P and −3.09 for O."]}, "run_times": {"this_property": ["r²SCAN DFPT Γ-point phonons, permittivity and Born charges with their ground state (7 atoms, 100 k-points, 1,600-point k-mesh for the density and further k-points of its own for the field's response): 55 s on 16 vCPUs (AMD EPYC)."]}}